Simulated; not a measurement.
{"formula": "MnIr3Zn2", "space_group": "Cmmm", "property": "Mössbauer parameters", "of": {"nucleus": "193Ir"}, "method": {"name": "r²SCAN", "program": "dft", "known_error": "These runs use the DFT code's usual PAW data, as the ground state did."}, "notes": ["The hyperfine field rests on the calculated magnetic order, leaves out its orbital and dipolar parts, which can be as large, and isn't given as a value. It has hardly been tested at this nucleus, and may be several times off.", "Spin–orbit coupling is left out, which can move the gradients at and beside Ir. In our tests it moved some heavy elements' by next to nothing, and Bi's in Bi₂Se₃ by over half.", "The gradients are those of the magnetic state, whose order, uneven filling of the orbitals or slight distortion can give a site a gradient or an asymmetry that the structure's symmetry forbids.", "The remaining notes are on the crystal's structure and ground state.", "r²SCAN can give a metal moments that are too large, or that the real one lacks, and can choose the wrong order."], "values": {"sites": {"Ir1": {"isomer_shift_mm_per_s": -0.67, "quadrupole_splitting_mm_per_s": 0.71, "Vzz_1e21_V_per_m2": 4.58, "asymmetry": 0.25, "Vzz_axis": "along b", "contact_hyperfine_field_T": null}, "Ir2": {"isomer_shift_mm_per_s": -0.53, "quadrupole_splitting_mm_per_s": -0.48, "Vzz_1e21_V_per_m2": -2.93, "asymmetry": 0.65, "Vzz_axis": "towards a neighbouring Zn", "contact_hyperfine_field_T": null}}, "mean_isomer_shift_mm_per_s": -0.58}, "structure": {"cell": {"a": 4.255, "b": 12.753, "c": 5.983}, "sites": [["Mn", "4i", 0, 0.1647, 0], ["Ir", "4k", 0, 0, 0.2488], ["Ir", "8n", 0, 0.3315, 0.2478], ["Zn", "2b", 0.5, 0, 0], ["Zn", "2c", 0.5, 0, 0.5], ["Zn", "4j", 0, 0.1664, 0.5]], "relaxed_in": "r²SCAN", "starting_structure": "a calculated one from the Alexandria database"}, "ground_state": {"method": "r²SCAN", "program": "dft", "energy_above_hull_meV_per_atom": 25, "magnetic_order": "antiferromagnetic"}, "notes_on_the_results": {"notes": ["The parameters are for atoms at rest. Velocities are for the γ ray of 73 keV. The splitting has the sign of eQVzz, for the ground level's tabulated quadrupole moment Q of +751 mb (Stone, IAEA, INDC(NDS)-0833, 2021). A site's number counts its element's sites in the structure's order.", "At Ir1 the calculation gives a contact hyperfine field of zero.", "At Ir2 the calculation gives a contact hyperfine field of size 47.5 T.", "By Löwdin's projections in the DFT code, Ir1's d orbitals hold 8.33 electrons, and dxy + dx²−y² − (dxz + dyz)/2 − dz² is +0.11, with z along the axis of Vzz; Ir2's d orbitals hold 8.29 electrons, and dxy + dx²−y² − (dxz + dyz)/2 − dz² is −0.08, with z along the axis of Vzz. These counts move charge from anions to cations, so they compare only between sites with like neighbours, and to about 0.03 electron. A positive imbalance makes Vzz more positive, but uneven p orbitals, which aren't counted, often outweigh it.", "The isomer shift is against Ir metal, from the density at the nucleus by a straight line that is fitted to the measured shifts of 7 sites. So few sites make the known error itself unsure, and five of them are complex ions, which we calculated in salts of our own choice."]}, "run_times": {"this_property": ["r²SCAN single point with electric field gradients (24 atoms, 576 k-points, spin-polarised): 9.0 min on 16 vCPUs (Intel Xeon).", "r²SCAN single point with electric field gradients on a coarser k-mesh as a check (24 atoms, 288 k-points, spin-polarised): 2.0 min on 16 vCPUs (Intel Xeon).", "r²SCAN single point (24 atoms, 288 k-points, spin-polarised): 70 s on 16 vCPUs (AMD EPYC).", "Together these used 3.3 vCPU-hours."]}}